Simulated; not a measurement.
{"formula": "Cu2MoO5", "space_group": "C2/m", "property": "band gap", "method": {"name": "HSE06, without phonons or spin–orbit coupling", "program": "dft", "known_error": "In our tests on nine magnetic oxides of copper, HSE06's gap was always wider than the measured one, by 1.4 eV on average."}, "notes": ["Whether the gap is direct is judged in the zone of the magnetic cell, which is twice as large as the crystal's primitive cell and folds its bands.", "Excitations within a partly filled d shell can absorb light far below this gap.", "The remaining notes are on the crystal's structure and ground state.", "r²SCAN can choose the wrong magnetic order, or give one to a crystal that really has none."], "caution": "The crystal's structure or ground state is in some doubt; see the notes after the results.", "values": {"band_gap_eV": 3.07, "gap_type": "indirect", "least_direct_gap_eV": 3.17, "sizes_of_the_largest_moments_within_atomic_spheres_μB": {"Cu": 0.74, "O": 0.17}}, "structure": {"cell": {"a": 9.503, "b": 6.498, "c": 8.078, "beta": 121.24}, "sites": [["Cu", "4e", 0.25, 0.25, 0], ["Cu", "4i", 0.0578, 0, 0.1991], ["Mo", "4i", 0.4088, 0, 0.69], ["O", "4i", 0.1549, 0, 0.0345], ["O", "4i", 0.2585, 0, 0.4408], ["O", "4i", 0.3184, 0, 0.8298], ["O", "8j", 0.036, 0.2748, 0.7525]], "relaxed_in": "r²SCAN", "starting_structure": "a calculated one from the Open Quantum Materials Database"}, "ground_state": {"method": "r²SCAN", "program": "dft", "energy_above_hull_meV_per_atom": 31, "band_gap_eV": 1.0, "magnetic_order": "antiferromagnetic", "kind_of_order_is_decided_in_this_method": false}, "notes_on_the_results": {"notes": ["The remaining notes are on the crystal's structure and ground state.", "The magnetic order is undecided, since the lowest states are too close to rank with confidence.", "The gap depends on the order: in r²SCAN and on the same k-points, another state, with a net moment of 1.0 μB per formula unit, has a gap that is 0.08 eV narrower.", "In its magnetic order, a distortion shifts atoms by up to 0.02 Å, which is averaged out in the structure that is given."]}, "run_times": {"this_property": ["HSE06 single point with band energies (32 atoms, 24 k-points, bands at 3 k-points, spin-polarised): 14 min on 32 vCPUs (AMD EPYC)."]}}